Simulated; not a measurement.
{"formula": "TaNbPt", "space_group": "Fmm2", "property": "optical response and colour of a metal", "method": {"name": "r²SCAN", "program": "dft", "known_error": "In our tests on 21 metals, its reflectance near 633 nm missed the measured one by 4 percentage points in the median, but by 19 to 28 in copper, TiN and AuAl₂, and in an earlier test by 38 in VN."}, "notes": ["The spectrum is that of independent particles, without local fields or spin–orbit coupling. The free electrons' damping isn't calculated, but taken as 0.1 eV. The transitions between bands are smeared by 0.1 eV, and their lifetimes, which would smooth peaks and dips, are left out.", "A reflectance is a flat surface's at normal incidence, and the colour is that of its mirror reflection in daylight. They and ε are means over polarisations. The film is free-standing and has that mean ε, and the sunlight is AM1.5G. The sphere is far smaller than the wavelength, and a value for a range is a mean over photon energy.", "The lowest plasmon is taken as the first energy at which ε₁ rises through zero with an ε₂ under 2, or under 5 if that zero is sharp. The strongest peak of energy loss can lie far higher. Over 8 eV ε₁ often grazes zero, so the plasmon can be many eV wide, and another zero could have counted. Its energy hasn't been tested against measurement."], "values": {"unscreened_plasma_energy_of_free_electrons_eV": 5.83, "least_unscreened_plasma_energy_over_polarisations_eV": 5.02, "polarisation_of_plasmon_and_onset": "along a", "lowest_plasmon_eV": 15.25, "interband_onset_eV": null, "reflectance_percent": {"450 nm": 58, "550 nm": 61, "633 nm": 61, "650 nm": 61}, "permittivity_at_633_nm": {"ε1": -0.04, "ε2": 34}, "interband_ε2": {"0.5 eV": 53, "0.75 eV": 45, "1 eV": 38, "1.25 eV": 32, "1.5 eV": 27, "2 eV": 32, "3 eV": 18, "5 eV": 14}, "plasmonic_quality_−ε1/ε2_at_633_nm": 0.0, "colour_CIELAB": {"L*": 82, "a*": -1, "b*": 3, "C*": 3}, "sunlight_absorbed_by_an_opaque_piece_percent": 37, "daylight_through_a_10_nm_film_percent": 15, "width_of_hyperbolic_range_eV": 0.0, "absorption_of_a_small_sphere_in_water_um2_per_um3": {"400 to 700 nm": 11, "700 to 1350 nm": 4.3}, "mean_interband_ε2_from_800_to_2500_nm": 38}, "structure": {"cell": {"a": 3.768, "b": 4.18, "c": 12.859}, "sites": [["Ta", "4a", 0, 0, 0], ["Nb", "4a", 0, 0, 0.3223], ["Pt", "4a", 0, 0, 0.6591]], "relaxed_in": "r²SCAN", "starting_structure": "a calculated one from the Alexandria database"}, "ground_state": {"method": "r²SCAN", "program": "dft", "energy_above_hull_meV_per_atom": 83, "magnetic_order": "none"}, "notes_on_the_results": {"notes": ["The free electrons' plasma energy is 5.83 eV (7.0 along a, 5.2 along b and 5.0 along c). The plasmon is given for light polarised along a, where the crystal conducts best. With the transitions between bands, the lowest plasmon lies at 15.25 eV, where that polarisation's ε₁ rises through zero and ε₂, with the free electrons' part, is 1.6.", "For light polarised along a, the ε₂ of the transitions between bands is already over 1 at 0.3 eV, the lowest energy that is looked at, so no onset is given. A clear window, in which it stays under 1 just above the plasmon, is looked for only where the plasmon lies under 5 eV.", "At 633 nm, by axis, ε is −1.0 + 27i along a, 0.63 + 41i along b and 0.28 + 32i along c. Depending on the polarisation, it reflects 59% along a, 64% along b and 61% along c, a contrast of 5 points.", "The absorption of a small sphere of it in water has no strong, clear peak between 0.5 and 5 eV, but rises to 38 μm² per μm³ by 5 eV. The sphere's plasmon needs ε₁ near −3.5 and a small ε₂.", "From 3.23 eV to 4.70 eV, ε₁ is negative for one polarisation and positive for another, and that is the widest of several such stretches. But to count as hyperbolic it has to be larger in size than ε₂ in both, and no such range is 0.05 eV wide. Within that stretch it comes nearest at 4.59 eV, where ε is −3.4 + 17i along a, −2.1 + 14i along b and 3.4 + 17i along c."]}, "run_times": {"this_property": ["r²SCAN single point with independent-particle optics (3 atoms, 1,125 k-points, 54 bands, k·p interpolation between the k-points): 64 s on 4 vCPUs (Intel Xeon)."]}}